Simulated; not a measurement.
{"formula": "AgMnOTe", "space_group": "P4/nmm", "property": "altermagnetism and spin splitting", "method": {"name": "r²SCAN", "program": "dft", "known_error": "Its classing of a given order agreed with a second analysis for all 137 antiferromagnets in our tests, so it is as sure as the calculated order and structure."}, "notes": ["In the calculated order, spins are opposed in all of the Mn–Mn pairs at 2.94 Å and in none at 3.96 Å. The real crystal's pattern can be another.", "The values leave out spin–orbit coupling.", "The remaining notes are on the crystal's structure and ground state.", "r²SCAN can give a metal moments that are too large, or that the real one lacks, and can choose the wrong order."], "values": {"is_altermagnet": false, "largest_spin_moment_within_a_sphere_μB": 3.73}, "structure": {"origin_choice": 2, "cell": {"a": 3.958, "c": 10.156}, "sites": [["Ag", "2c", 0.25, 0.25, 0.3655], ["Mn", "2c", 0.25, 0.25, 0.9564], ["O", "2a", 0.75, 0.25, 0], ["Te", "2c", 0.25, 0.25, 0.6769]], "relaxed_in": "r²SCAN", "starting_structure": "a calculated one from the Open Quantum Materials Database"}, "ground_state": {"method": "r²SCAN", "program": "dft", "energy_above_hull_meV_per_atom": 81, "magnetic_order": "antiferromagnetic"}, "notes_on_the_results": {"notes": ["It isn't an altermagnet, since an inversion takes one spin's atoms to the other's, which makes the two spins' bands the same at every k-point. None of the orders that were searched is one."]}}